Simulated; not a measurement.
{"formula": "SrS3", "space_group": "P-42_1m", "property": "point defect", "of": {"defect": "S vacancy", "site": ["S", "4e", 0.1846, 0.6846, 0.4734]}, "method": {"name": "HSE06 supercell at one k-point, with the atoms held where r²SCAN left them after a search in PBEsol, and corrected for its size", "program": "VASP 6.6.1, with our DFT code for the band gap and the permittivities, and pydefect 0.10.1 for the correction", "known_error": "Seven anion vacancies' levels were 0.5 eV from measured ones on average."}, "notes": ["Charges from +2 to −2 were calculated, in a supercell of 48 atoms whose images lie 9.5 Å apart. There, at one mean-value k-point, away from Γ, VASP relaxed nine defect structures with PBEsol, and then, with r²SCAN, the best at each charge that the defect held. A relaxation stops, often at its first step in the second functional, once it is predicted to gain under 4 meV more in the first or 8 meV in the second, and that gain is counted. One that runs out of steps may have up to 50 meV left. The size correction (after Kumagai and Oba) uses a static permittivity of 11.3 to 14.2 by axis. Of two sites it is on the one that is lowest at a charge of 0, by 0.09 eV in PBEsol. Its other charges were started only there, and on another site its levels may differ.", "The remaining notes are on the crystal's structure and ground state.", "The gap in r²SCAN is typically 20 to 30% too narrow, by our tests."], "caution": "Some of these results are doubtful; see the notes after them.", "structure": {"cell": {"a": 6.752, "c": 3.961}, "sites": [["Sr", "2a", 0, 0, 0], ["S", "2c", 0, 0.5, 0.1936], ["S", "4e", 0.1846, 0.6846, 0.4734]], "relaxed_in": "r²SCAN", "starting_structure": "a calculated one from the Materials Cloud three-dimensional crystals database, as copied in the data set Massive Atomic Diversity"}, "values": {"host_band_gap_eV": 2.59, "stable_charges": [1, 0, -1], "further_charges_may_be_stable": true, "transition_levels": [{"charges": "+1/0", "above_valence_band_eV": 0.31, "below_conduction_band_eV": 2.28}, {"charges": "0/-1", "above_valence_band_eV": 2.4, "below_conduction_band_eV": 0.19}]}, "ground_state": {"method": "r²SCAN", "program": "our DFT code", "energy_above_hull_meV_per_atom": 40, "magnetic_order": "none"}, "notes_on_the_results": {"notes": ["VASP then ran HSE06 on four of the defect's structures and on the perfect cell, with the atoms held. Those are the states that were stable in r²SCAN or might become so, and the hybrid hasn't tested any other charge. The valence-band top is the perfect cell's highest level, moved by r²SCAN's step from its k-point to the true top, and the gap of 2.6 eV is HSE06's by our DFT code.", "As the Fermi level rises through the gap, the defect's charge seems to go from +1 to 0, then −1. (+1/0) lies 0.31 eV above the valence-band top and 2.28 eV below the conduction-band bottom. (0/−1) lies 2.40 eV above the valence-band top and 0.19 eV below the conduction-band bottom.", "Counting from the valence-band top, the study from r²SCAN's energies, in the same gap, has (+1/0) at 0.46 eV; (0/−1) at 2.31 eV.", "At a charge of 0, its nearest S (at first 2.08 Å away) moves about 0.1 Å inwards. At a charge of −1, with one unpaired electron and 83% of the atoms' spin on two S, its nearest S (at first 2.08 Å away) moves about 0.15 Å outwards. At a charge of +1, with one unpaired electron and 71% of the atoms' spin on two S, its nearest S (at first 2.08 Å away) moves by under 0.05 Å on average.", "The study in r²SCAN has these doubts, which the hybrid hasn't tested. A separate search, for the crystal's doping limits, found this defect lower, with a formation energy at the valence-band top of 2.67 eV at a charge of −1, 4.53 eV at −2, 7.32 eV at −3 and 10.77 eV at −4, though perhaps on another site. So a stable charge or a level may be missing or wrong here.", "In the study in r²SCAN, the last electron at a charge of −1 is bound hardly more deeply, if at all, than one that traps itself in the perfect crystal, which gains 0.47 eV with its self-interaction avoided. So it may belong or pass to the host, and that charge may not be stable. HSE06 often makes so wide a gap too narrow, by a few tenths of an eV or, in the widest, by over 2 eV, so levels may lie further from one edge or both than is given, and one just inside the true gap may be missed.", "The remaining notes are on the crystal's structure and ground state.", "Another structure of this formula, one from the Materials Project in space group Aea2, lies 7 meV per atom below the crystal."]}, "run_times": {"this_property": ["Our DFT code, r²SCAN single point (8 atoms, 48 k-points): 5 s on 4 vCPUs (AMD EPYC).", "Our DFT code, HSE06 single point with band energies (8 atoms, 54 k-points, bands at 3 k-points): 29 s on 16 vCPUs (AMD EPYC).", "Our DFT code, r²SCAN single point with band energies (8 atoms, 108 k-points, bands at 4 k-points): 8 s on 4 vCPUs (AMD EPYC).", "Our DFT code, r²SCAN DFPT Γ-point phonons, permittivity and Born charges with their ground state (8 atoms, 80 k-points, further k-points of its own for the field's response): 18 s on 16 vCPUs (AMD EPYC).", "pydefect, finite-size charge corrections, 13 runs: 2 s each on 4 vCPUs, summing to 26 s.", "Its runs, timed or not, include those on the perfect crystal, and the semilocal search for the defect's structures."]}}